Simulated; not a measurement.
{"formula": "MgZnSe2", "space_group": "Pmn2_1", "property": "quasiparticle band gap", "method": {"name": "G₀W₀ from r²SCAN, without phonons or spin–orbit coupling, but for the values that name the coupling", "program": "dft", "known_error": "In our tests on 44 semiconductors without heavy atoms, none an oxide, G₀W₀ from r²SCAN missed the measured band gap by 0.15 eV on average, and was more often too wide."}, "notes": ["For the gap with spin–orbit coupling, each band edge is moved as the coupling moves it in r²SCAN.", "Excitons absorb light below this gap: by some tens of meV in a covalent semiconductor, by up to several tenths of an eV in an oxide, and by 1 to 4 eV where molecular ions or separate groups, such as NO₂⁻ or VO₄³⁻, hold them.", "The DFT code gives the quasiparticle levels, and our own scripts extrapolate them in plane waves and k-points and interpolate them onto a denser mesh of k-points.", "Coordinates of k are in the reciprocal axes of the conventional cell."], "caution": "Some of these results are doubtful; see the notes after them.", "values": {"band_gap_eV": 3.54, "gap_type": "direct, or nearly so", "valence_top_at": "Γ", "conduction_bottom_at": "Γ", "least_direct_gap_eV": 3.54, "numerical_error_eV": 0.06, "quasiparticle_weight_at_valence_top": 0.79, "quasiparticle_weight_at_conduction_bottom": 0.82, "gap_between_the_same_states_in_r²SCAN_eV": 2.54, "gap_between_the_same_states_with_bare_exchange_eV": 9.0, "band_gap_with_spin_orbit_eV": 3.43, "gap_type_with_spin_orbit": "direct", "least_direct_gap_with_spin_orbit_eV": 3.43}, "structure": {"cell": {"a": 4.08, "b": 8.203, "c": 5.783}, "sites": [["Mg", "2a", 0, 0.1315, 0], ["Zn", "2a", 0, 0.6188, 0.004], ["Se", "2a", 0, 0.3832, 0.264], ["Se", "2a", 0, 0.8679, 0.2374]], "relaxed_in": "r²SCAN+rVV10", "starting_structure": "a calculated one from the Alexandria database"}, "ground_state": {"method": "r²SCAN+rVV10", "program": "dft", "energy_above_hull_meV_per_atom": 25, "band_gap_eV": 2.49, "magnetic_order": "none"}, "notes_on_the_results": {"notes": ["G₀W₀ starts from r²SCAN without rVV10, whose gap on this structure is 2.54 eV.", "Other k-points, in another valley or along a flat band, lie so near an edge in energy that whether the gap is direct is too close to tell. Taken at face value, the valence band is 0.04 eV lower at the zone-boundary point k = (0, 0.5, 0) than at Γ.", "On 32 k-points, with the screening and the empty bands cut off at 100 eV, G₀W₀'s gap is an unconverged 3.47 eV. Extrapolating the mesh, from 16 and 32 points, changes that by +0.02 eV. Extrapolating the basis, by runs with harder PAW files and cutoffs of up to 260 eV on a coarser mesh, and by a remainder that is fitted to higher cutoffs in small cells, changes it by +0.05 eV. The numerical error is about ±0.06 eV, mostly from the basis."]}, "run_times": {"this_property": ["G₀W₀@r²SCAN quasiparticle energies with their ground state, 5 runs (8 atoms): from 19 s (4 k-points, 493 bands, 100 eV screening cutoff) to 1.7 min (32 k-points, 493 bands, 100 eV screening cutoff) on 4 vCPUs (Intel Xeon), summing to 4.2 min.", "G₀W₀@r²SCAN quasiparticle energies with their ground state (8 atoms, 4 k-points, 1,904 bands, 260 eV screening cutoff): 2.2 min on 16 vCPUs (Intel Xeon).", "r²SCAN+rVV10 single point with band energies (8 atoms, 48 k-points, bands at 7 k-points): 12 s on 4 vCPUs (Intel Xeon Platinum 8259CL).", "r²SCAN single point, 2 runs (8 atoms): 10 s (48 k-points) and 13 s (210 k-points) on 4 vCPUs.", "r²SCAN single point with band energies, 2 runs (8 atoms, 48 k-points): 6 s (bands at 4 k-points) and 13 s (bands at 87 k-points) on 4 vCPUs (AMD EPYC).", "r²SCAN+SOC single point with band energies (8 atoms, 48 k-points, with a search for the band edges over many further k-points): 14 s on 16 vCPUs (AMD EPYC).", "Together these used 59 vCPU-minutes."]}}